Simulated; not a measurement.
{"formula": "Sc6RhZn2", "space_group": "Immm", "property": "plasma frequency and Fermi velocity", "method": {"name": "r²SCAN", "program": "The DFT code and BoltzTraP2 26.3.1", "known_error": "In our tests on 28 metals, its plasma frequencies missed the measured ones by 13% in the median and were mostly too high, most of all in the magnets Fe and FeSn, at 1.7 and 2.6 times the measured."}, "notes": ["BoltzTraP2 interpolated the bands from 677 irreducible k-points. The sums over the Fermi surface are at 300 K, without spin–orbit coupling. The plasma frequency is Drude's, unscreened. All electrons are taken to have one mean free path λ, which isn't calculated. Correlations that make electrons heavier are left out."], "structure": {"cell": {"a": 8.754, "b": 8.897, "c": 9.39}, "sites": [["Sc", "8l", 0, 0.1761, 0.2548], ["Sc", "8m", 0.3268, 0, 0.2751], ["Sc", "8n", 0.2639, 0.1892, 0], ["Rh", "2a", 0, 0, 0], ["Rh", "2b", 0, 0.5, 0.5], ["Zn", "4f", 0.366, 0.5, 0], ["Zn", "4g", 0, 0.3602, 0]], "relaxed_in": "r²SCAN", "starting_structure": "a calculated one from the Alexandria database"}, "values": {"plasma_frequency_eV": 1.61, "rms_fermi_velocity_1e5_m_per_s": 1.67, "resistivity_times_mean_free_path_1e-16_ohm_m2": 34.7, "lowest_plasma_frequency_eV": 1.39, "highest_plasma_frequency_eV": 1.95, "resistivity_times_mean_free_path_along_best_axis_1e-16_ohm_m2": 26.7, "resistivity_times_mean_free_path_along_worst_axis_1e-16_ohm_m2": 44.6}, "ground_state": {"method": "r²SCAN", "program": "dft", "energy_above_hull_meV_per_atom": 55, "magnetic_order": "none"}, "notes_on_the_results": {"notes": ["The plasma frequency is 1.95 eV along b, 1.42 along c and 1.39 along a, with a root mean square of 1.61. On their own k-mesh, these sums have 0.72 states per eV and atom at the Fermi level.", "The resistivity times λ is 26.7 × 10⁻¹⁶ Ω m² along b, 37.6 along c and 44.6 along a, with a harmonic mean of 34.7."]}, "run_times": {"this_property": ["r²SCAN single point with band energies, 7 runs (18 atoms, 5×5×5 k-mesh): from 9 s (bands at 46 k-points) to 92 s (bands at 320 k-points) on 16 vCPUs, summing to 4.5 min.", "BoltzTraP2, band interpolation and Boltzmann transport, 4 runs (18 atoms, 10 bands): from 3 s (46 irreducible k-points) to 7 s (677 irreducible k-points) on 4 vCPUs (AMD EPYC), summing to 18 s.", "Together these used 73 vCPU-minutes."]}}